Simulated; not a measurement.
{"formula": "Sr3Ga2O6", "space_group": "I4/mmm", "property": "point defect", "of": {"defect": "N on O's site", "site": ["O", "8g", 0, 0.5, 0.0845]}, "method": {"name": "r²SCAN supercell at one k-point, searched from several starting structures in PBEsol, corrected for its size, and set against HSE06's band edges", "program": "VASP 6.6.1, with our DFT code for the band edges and the permittivity, our DFT code for the search for higher spins, and pydefect 0.10.1 for the correction", "known_error": "Twenty-four acceptors' levels were 0.26 eV from measured ones on average, and mostly too deep; formation energies were 0.5 eV off for Schottky and Frenkel pairs, nearly all in halides, and a like calculation of neutral oxygen vacancies was 0.8 eV off."}, "notes": ["Charges from +1 to −1 were calculated, in a supercell of 99 atoms whose images lie 11.6 Å apart. There, at one mean-value k-point, away from Γ, VASP relaxed nine defect structures with PBEsol, and then, with r²SCAN, the best at each charge that the defect held. A relaxation stops, often at its first step in the second functional, once it is predicted to gain under 4 meV more in the first or 8 meV in the second, and that gain is counted. One that runs out of steps may have up to 50 meV left. The size correction (after Kumagai and Oba) uses a static permittivity of 11.2 to 17.3 by axis. Of two sites it is on the one that is lowest at a charge of −1, by 0.11 eV in PBEsol. Its other charges were started only there, and on another site its levels may differ.", "N₂ and O₂ are taken as no richer than at 1000 K and 1 bar, and all else is at 0 K.", "The remaining notes are on the crystal's structure and ground state.", "The gap in r²SCAN is typically 20 to 30% too narrow, by our tests."], "structure": {"cell": {"a": 3.851, "c": 20.169}, "sites": [["Sr", "2a", 0, 0, 0], ["Sr", "4e", 0, 0, 0.1816], ["Ga", "4e", 0, 0, 0.3962], ["O", "4e", 0, 0, 0.3037], ["O", "8g", 0, 0.5, 0.0845]], "relaxed_in": "r²SCAN", "starting_structure": "a calculated one from the Open Quantum Materials Database"}, "values": {"host_band_gap_eV": 2.85, "stable_charges": null, "transition_levels": [{"charges": "+1/0", "above_valence_band_eV": null, "below_conduction_band_eV": null}, {"charges": "0/-1", "above_valence_band_eV": 2.15, "below_conduction_band_eV": 0.71}], "formation_energy_with_fermi_level_at_valence_band_top_eV": {"+1": null, "0": 2.09, "-1": 4.23}, "formation_energy_with_fermi_level_in_mid_gap_eV": 2.09, "growth_for_these_energies": {"favours_the_defect": "most", "chemical_potentials_from_elements_at_0_K_eV": {"N": -1.03, "O": -3.64}, "in_equilibrium_with": ["the phases into which the crystal would decompose, in its place", "N₂ gas at 1000 K and 1 bar", "solid Sr₄Ga₂O₇ (structure by analogy)", "solid Sr₂Ga₂O₅ from the Materials Project", "solid GaN from the Materials Project"]}, "unpaired_electrons": {"+1": null, "0": 1, "-1": 0}, "capture_of_a_carrier": {"charge_before": -1, "captures": "hole", "zero_phonon_line_eV": 2.15, "relaxation_energy_eV": 0.94, "mean_phonon_energy_meV": 50, "huang_rhys_factor": 19.0, "classical_barrier_to_nonradiative_capture_eV": 0.38, "emission_peak_if_radiative_eV": 1.2, "emission_width_at_300_K_eV": 0.59}}, "ground_state": {"method": "r²SCAN", "program": "our DFT code", "energy_above_hull_meV_per_atom": 16, "magnetic_order": "none"}, "notes_on_the_results": {"notes": ["Aligned by the mean electrostatic potential, HSE06's valence-band top lies 0.83 eV below r²SCAN's, and its conduction-band bottom 0.26 eV above r²SCAN's, whose gap is 1.75 eV with the supercell's settings. Unless it is said below, a deep level stays put while those edges move, so its depth changes by that edge's shift.", "At a charge of −1, it has 2 Ga at 1.89 Å and 4 Sr at 2.54 to 2.74 Å, where O had 2 Ga at 1.96 Å and 4 Sr at 2.57 to 2.75 Å. At a charge of 0, with one unpaired electron and 73% of the atoms' spin on one N, it has 2 Ga at 1.98 Å and 4 Sr at 2.60 to 2.84 Å, where O had 2 Ga at 1.96 Å and 4 Sr at 2.57 to 2.75 Å. At a charge of +1, it has 2 Ga at 1.98 Å and 4 Sr at 2.63 to 2.86 Å, where O had 2 Ga at 1.96 Å and 4 Sr at 2.57 to 2.75 Å.", "These energies put the crystal 16 meV per atom above its competing phases of other formulas, which is within the functional's error, so it is taken as level with them, which narrows the chemical potentials' range or fixes them.", "Where a closed shell's last filled and first empty orbitals lay close in energy and were at least partly localised, our DFT code relaxed it in r²SCAN both without spin and as a triplet. For the charge of +1, where they lay 0.19 eV apart, the triplet lies 0.53 eV higher than the closed shell once the spread carriers have moved with the band edges (0.30 eV lower before). So the spin at +1 is unsure in r²SCAN. No state with opposed spins and no net moment was sought.", "For the charge of +1 the higher spin is passed over only for how its spread carriers are counted. With the true, wider gap the defect might hold them otherwise than in r²SCAN, and that spin might then be the lower. So the energy at a charge of +1 turns on that, and isn't settled. That leaves the list of stable charges and the level (+1/0) unsettled.", "At a charge of −1 the defect can capture a hole from the valence-band top, which frees 2.15 eV. The atoms then move, by 2.3 amu^½ Å in mass-weighted distance, and give 0.94 eV to phonons, so the emission peaks at 1.20 eV. Of that relaxation, 0.35 eV is the correction for the cell's size, mostly for the ions' polarisation beyond it. The motion and its forces are only those within the cell. By the forces that set off that motion, the phonons' mean energy is 50 meV, and so the Huang–Rhys factor is 19. That makes the band 0.51 eV wide at half its height in the cold, and 0.59 eV at 300 K. The two states' parabolas cross 0.38 eV up, which is the classical barrier to capture without light. Any error in HSE06's gap passes into these energies. Stiff modes rule the phonons' mean energy, so the Huang–Rhys factor is a lower bound. The hole is taken from its band's edge, though by this method it first traps itself in this crystal, by perhaps 0.24 eV, which would lower the zero-phonon line by as much. In our tests in GaN, this method's emission peaks were 0.15 to 0.9 eV too low.", "This method gives each carrier all of its band edge's move from r²SCAN to HSE06, or none of it, though a carrier may really take a part. Carriers that several atoms near the defect share are given none, which may leave the calculated state too low at a charge of +1. So the energy at a charge of +1 turns on that, and isn't settled. That leaves the same results unsettled.", "By this method, the last hole at a charge of +1 is bound hardly more deeply, if at all, than one that traps itself in the perfect crystal, which gains perhaps 0.24 eV with its self-interaction avoided. So it may belong or pass to the host, and that charge may not be stable. Only the nearest neighbours are listed, so longer bonds may be left out. HSE06 often makes so wide a gap too narrow, by a few tenths of an eV or, in the widest, by over 2 eV, so levels may lie further from one edge or both than is given, and one just inside the true gap may be missed. The edges' error also passes into the formation energies of charged states, and of those with a shallow or localised carrier.", "With two or more holes, this defect may have a lower structure than the search found, since the atoms around it can then bond or move in more ways than were tried. So the values that this is likeliest to change aren't given, and the others are for the structures that were found."]}, "run_times": {"this_property": ["Our DFT code, r²SCAN single point (11 atoms, 72 k-points): 7 s on 4 vCPUs (AMD EPYC).", "Our DFT code, HSE06 single point with band energies (11 atoms, 72 k-points, bands at 1 k-point): 27 s on 16 vCPUs (AMD EPYC).", "Our DFT code, r²SCAN single point with band energies (11 atoms, 144 k-points, bands at 4 k-points): 6 s on 4 vCPUs (AMD EPYC).", "Our DFT code, r²SCAN DFPT Γ-point phonons, permittivity and Born charges with their ground state (11 atoms, 100 k-points, further k-points of its own for the field's response): 22 s on 16 vCPUs (AMD EPYC).", "pydefect, finite-size charge corrections, 11 runs: 2 s each on 4 vCPUs, summing to 22 s.", "Our DFT code, r²SCAN relaxation of a supercell's atoms, to compare its spins, 2 runs (99 atoms, 1 k-point): 3.5 min (2 steps) and 7.5 min (spin-polarised, 3 steps) on 4 vCPUs (Intel Xeon).", "Its runs, timed or not, include those on the perfect crystal, and any on an element, but not those behind its hull of competing phases."]}}